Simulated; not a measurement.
{"formula": "In7AlP8", "space_group": "F-43m", "property": "thermal expansion", "method": {"name": "the quasi-harmonic approximation to first order (Grüneisen's relation), by finite displacements in r²SCAN+rVV10", "program": "The DFT code for the forces and stresses, with our own scripts for the phonons and their sums", "known_error": "In our test of r²SCAN on 31 insulators without moments, mostly simple and all bonded in three dimensions, the mean coefficient near 300 K was typically 9% from the measured one, and nine in ten were within 20%."}, "notes": ["The phonons are frozen waves at 3 special wavevectors, in supercells of up to 64 atoms, with the crystal pulled and pushed by up to 0.8%.", "The modes and the stiffness are kept as at 0 K, so above 300 K a real crystal's coefficient usually rises further than these do.", "The full quasi-harmonic approximation, which lets the crystal soften as it swells and here, as a simplification, takes each frequency as a straight line in the strain, tends to overshoot in insulators.", "The listed modes are at the volume of 0 K, and their Grüneisen parameters are for pressure from all sides. A single mode's is less sure than a group's, above all at a low frequency.", "Left out are defects, melting and other changes of phase, and any anharmonicity beyond the modes' shift with strain.", "A mean coefficient is over the directions, and at one temperature unless a range is named. The bulk moduli are Reuss's bound. Those at 0 and 300 K are the static lattice's at those temperatures' volumes, so they have only the softening that comes from swelling. The modes are grouped by frequency, and their Grüneisen parameters are weighted by heat capacity. Those, the thermal pressures and any compliances are at the volume of 0 K with zero-point motion, and the mean coefficient is the thermal pressure over three times the modulus there.", "Wavevectors q are in the reciprocal axes of the conventional cell.", "The remaining notes are on the crystal's structure and ground state.", "The gap in r²SCAN+rVV10 is typically 20 to 30% too narrow, by our tests."], "structure": {"cell": {"a": 11.663}, "sites": [["In", "4a", 0, 0, 0], ["In", "24g", 0.0006, 0.25, 0.25], ["Al", "4b", 0.5, 0.5, 0.5], ["P", "16e", 0.3806, 0.3806, 0.3806], ["P", "16e", 0.875, 0.875, 0.875]], "relaxed_in": "r²SCAN+rVV10", "starting_structure": "an ordered model of a disordered alloy, made by putting other elements into a structure from the Materials Project or the Crystallography Open Database and relaxing it with the learned potential PET-OMat"}, "values": {"mean_linear_expansion_at_300_K_1e-6_per_K": 4.4, "mean_linear_expansion_by_temperature_1e-6_per_K": {"100 K": 0.8, "200 K": 3.4, "300 K": 4.4, "400 K": 4.8, "500 K": 5.0, "700 K": 5.2, "1000 K": 5.3, "1300 K": 5.3}, "mean_linear_expansion_from_300_to_1000_K_1e-6_per_K": 5.1, "fully_quasi_harmonic_expansion_at_300_K_1e-6_per_K": 4.4, "mean_gruneisen_parameter_at_300_K": 0.63, "mean_frequency_by_third_of_the_modes_cm-1": {"lowest": 74, "middle": 238, "highest": 343}, "gruneisen_parameter_by_third_of_the_modes": {"lowest": -0.4, "middle": 1.1, "highest": 1.4}, "part_of_mean_expansion_by_third_of_the_modes_1e-6_per_K": {"lowest": -1.0, "middle": 2.6, "highest": 2.8}, "thermal_pressure_at_300_K_MPa_per_K": 0.94, "zero_point_swelling_percent_of_volume": 0.4, "volume_at_300_K_Å3_per_atom": 24.93, "density_at_300_K_g_per_cm3": 4.49, "static_bulk_modulus_GPa": 73, "bulk_modulus_at_0_K_GPa": 72, "bulk_modulus_at_300_K_GPa": 71, "heat_capacity_at_constant_pressure_at_300_K_J_per_K_mol_atoms": 22.4, "specific_heat_at_300_K_J_per_g_K": 0.332, "calculated_wavevectors": [{"at": "q = (1/2, 0, 0)", "percent_of_zone": 25.0, "modes_as_cm-1_and_gruneisen_parameter": [[41, -0.1], [41, -0.1], [59, -1.1], [60, -1.1], [61, -1.3], [61, -1.3], [66, 1.2], [70, -0.7], [70, -0.7], [73, -0.6], [73, -0.3], [75, -0.7], [76, -0.6], [76, -0.6], [97, -0.4], [97, -0.4], [101, -0.1], [153, 0.9], [163, 1.0], [165, 0.9], [165, 0.9], [214, 0.89], [215, 0.96], [215, 0.96], [298, 1.37], [302, 1.36], [302, 1.36], [308, 1.31], [309, 1.38], [310, 1.36], [310, 1.35], [310, 1.35], [318, 1.34], [321, 1.36], [321, 1.36], [321, 1.37], [326, 1.37], [326, 1.37], [335, 1.2], [338, 1.23], [343, 1.28], [343, 1.28], [344, 1.28], [346, 1.23], [349, 1.23], [375, 1.68], [375, 1.68], [402, 1.47]]}, {"at": "q = (1/2, 1/2, 0)", "percent_of_zone": 50.0, "modes_as_cm-1_and_gruneisen_parameter": [[41, -0.6], [57, 0.1], [58, -1.0], [60, -1.1], [69, -0.3], [69, -0.8], [70, -0.3], [72, -0.8], [72, -0.7], [77, -0.3], [80, -0.5], [85, -0.3], [91, 0.2], [93, 0.6], [94, -0.1], [100, -0.2], [114, 0.4], [144, 0.9], [153, 1.0], [159, 1.0], [161, 1.0], [204, 0.9], [210, 0.94], [211, 0.96], [299, 1.35], [299, 1.36], [302, 1.37], [307, 1.31], [309, 1.37], [311, 1.34], [312, 1.36], [314, 1.36], [317, 1.35], [318, 1.35], [320, 1.33], [322, 1.37], [323, 1.36], [325, 1.37], [336, 1.18], [343, 1.25], [343, 1.24], [345, 1.27], [347, 1.29], [347, 1.2], [351, 1.26], [373, 1.69], [375, 1.68], [402, 1.49]]}, {"at": "W", "percent_of_zone": 25.0, "modes_as_cm-1_and_gruneisen_parameter": [[61, -0.6], [63, -0.4], [64, -0.3], [67, -0.5], [73, -0.3], [73, -0.2], [74, -0.4], [74, -0.1], [75, -0.4], [80, -0.3], [81, -0.1], [91, 0.0], [96, 0.0], [103, 0.0], [108, 0.2], [108, 0.4], [124, 1.1], [134, 1.0], [135, 1.0], [154, 1.0], [156, 1.1], [196, 0.87], [206, 0.95], [207, 0.96], [296, 1.35], [300, 1.36], [301, 1.36], [309, 1.35], [310, 1.3], [311, 1.42], [313, 1.3], [313, 1.35], [314, 1.38], [317, 1.33], [319, 1.34], [323, 1.37], [325, 1.36], [325, 1.37], [337, 1.16], [344, 1.2], [345, 1.25], [348, 1.19], [349, 1.28], [349, 1.28], [354, 1.26], [371, 1.71], [371, 1.71], [406, 1.48]]}]}, "ground_state": {"method": "r²SCAN+rVV10", "program": "dft", "energy_above_hull_meV_per_atom": 9, "magnetic_order": "none"}, "notes_on_the_results": {"notes": ["As a check, a set that samples the zone more coarsely (2 special wavevectors, in supercells of up to 32 atoms) gives a mean coefficient of 4.3 × 10⁻⁶/K and a mean Grüneisen parameter of 0.62. Both sets were chosen by the learned potentials PET-OMAD and PET-MAD, which give 3.7 and 4.5 × 10⁻⁶/K for the mean coefficient, on structures that the potentials relaxed and DFT didn't.", "In the coarser set of wavevectors, the Grüneisen parameters of the groups of modes differ by up to 0.06, and their mean frequencies by up to 3%.", "Modes with a negative Grüneisen parameter, which stiffen as the crystal swells, take 1.1 × 10⁻⁶/K from the mean coefficient, which is 20% of what the rest adds. In the coarser set that share is 22%. They lie at 68 cm⁻¹ on average, with 83% of their kinetic energy on In.", "In DFT the crystal has no imaginary mode at the wavevectors that were calculated for these numbers, near the volume that zero-point motion gives it. It is stable throughout the zone in the learned potentials PET-OMAD, PET-MAD and PET-OMat, on structures that the potentials relaxed and DFT didn't.", "A separate calculation of its harmonic spectrum, by frozen waves, found no imaginary mode at its own wavevectors."]}, "run_times": {"this_property": ["The learned potential PET-OMAD, relaxation, and quasi-harmonic phonons in supercells (16-atom unit cell): 51 s on 4 vCPUs (AMD EPYC).", "The learned potential PET-MAD, relaxation, and quasi-harmonic phonons in supercells (16-atom unit cell): 92 s on 4 vCPUs (AMD EPYC).", "The learned potential PET-OMat, relaxation, and quasi-harmonic phonons in supercells (16-atom unit cell): 66 s on 4 vCPUs (AMD EPYC).", "r²SCAN+rVV10 single point, 12 runs (16 atoms, 4×4×4 k-mesh): 12 to 19 s each on 4 vCPUs (AMD EPYC), summing to 3.3 min.", "r²SCAN+rVV10 single point, 96 runs: from 17 s (32 atoms, 32 k-points) to 2.7 min (64 atoms, 3×3×3 k-mesh) on 16 vCPUs, summing to 82 min.", "Together these used 22 vCPU-hours."]}}